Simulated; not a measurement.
{"formula": "TaMnFeSn", "space_group": "F-43m", "property": "lattice thermal conductivity", "of": {"temperature_K": 600}, "method": {"name": "the phonons' Boltzmann equation with three-phonon, four-phonon and isotope scattering but none by electrons or spins, and wave-like tunnelling between branches, on forces from r²SCAN", "program": "The DFT code, phono3py 4.13 and FourPhonon 1.3, with our own scripts for the force constants", "known_error": "In our test on six metals, against the lattice's part in published calculations that have the electrons' scattering, three came within 15% and three were about 2 to 4 times too high, and four carbides and nitrides that we checked for their high values were 4 to 9 times too high."}, "notes": ["The crystal is taken as perfectly ordered, and any mixing of its elements on one kind of site, as in a solid solution, would usually lower the conductivity, and greatly if their masses differ widely.", "The conductivity is a mean over directions, for the perfect lattice as it is at 0 K, whether or not that survives to this temperature.", "The force constants were fitted to the forces in 62 randomly displaced supercells, without the long-range forces of Born charges, which need a gap.", "In r²SCAN the crystal has no gap, or one of under 0.1 eV. Heat that electrons carry, which is most of a good metal's, is left out, and so is their scattering of phonons. In our test, InAs, InSb and black phosphorus, whose calculated gaps are under 0.1 eV, came within 13% of their measured conductivities. Cu, TiC and θ-TaN came within 15% of the lattice's part in published calculations that have that scattering, but W was 4 times as high. Al was about 2 to 3.5 times as high as published even without it. TiN, HfN, TaC and NbC, which were checked for their high values, were 4 to 9 times as high as published lattice parts.", "The strongest bonds set the cubic forces' share, which says little of a loosely held atom.", "The carriers' medians are weighted by the heat that each mode carries, and that of the free path needn't be the product of the other two. These medians follow whichever modes still carry the heat, so more scattering can raise them.", "Branches are counted from the lowest at each wavevector.", "The phonons' mesh has 3,375 wavevectors, and a listed mode's share of the heat is that of all its equivalent wavevectors together. The modes nearest Γ also stand for the longer waves that the mesh misses, so their shares, and those of the lowest frequencies, depend on the mesh.", "Tunnelling between branches is in the conductivity, and is left out of the shares of the heat and of the medians.", "The heat capacity and the diffusivity too are the vibrations' alone.", "The supercells' electrons are smeared by 0.2 eV, which weakens any anomaly that comes from the Fermi surface.", "Wavevectors q are in the reciprocal axes of the conventional cell.", "The values leave out spin–orbit coupling.", "The remaining notes are on the crystal's structure and ground state.", "r²SCAN puts the magnetic metals Cr, Fe and Co too low in energy beside many of their compounds, so one that has been made can seem unstable, most of all where that element is among its competing phases. r²SCAN puts grey tin, the reference for Sn, about 0.1 eV per atom too far below white tin, the metal (against the real difference in Mehl et al., arXiv:2010.07168). So a metal's formation energy can be about 0.1 eV too high for each Sn atom, as our fit to measured intermetallics also finds, with a wide scatter. That changes its energy above the hull only where elemental Sn is a competing phase.", "r²SCAN can give a metal moments that are too large, or that the real one lacks, and can choose the wrong order."], "caution": "Some of these results are doubtful; see the notes after them.", "values": {"conductivity_W_per_m_K": 5.5, "isotopically_pure_conductivity_W_per_m_K": 5.6, "conductivity_in_100_nm_grains_W_per_m_K": 4.4, "frequency_below_which_heat_is_carried_in_100_nm_grains_cm-1": {"50%": 78, "90%": 135}, "percent_of_heat_by_the_lowest_three_branches_in_100_nm_grains": 84, "lattice_thermal_diffusivity_mm2_per_s": 2.1, "isochoric_heat_capacity_MJ_per_m3_K": 2.68, "heat_carriers": {"median_free_path_nm": 19, "median_speed_km_per_s": 2.4, "median_lifetime_ps": 7.9, "percent_of_heat_capacity_that_carries_half_the_heat": 2.6}, "frequency_below_which_heat_is_carried_cm-1": {"50%": 72, "90%": 128}, "percent_of_heat_by_frequency_cm-1": {"0 to 40": 16, "40 to 60": 19, "60 to 80": 25, "80 to 100": 17, "100 to 120": 11, "120 to 140": 6, "140 to 160": 2, "over 160": 4}, "percent_of_heat_by_branch": {"1": 31, "2": 28, "3": 28, "4": 4, "5": 3, "6": 2, "7 to 12": 4}, "modes_that_carry_the_most_heat": [{"branch": 3, "at": "q = (1/15, 1/15, 1/15)", "equivalent_wavevectors": 8, "frequency_cm-1": 31, "speed_km_per_s": 4.8, "lifetime_ps": 34, "percent_of_heat": 4.4}, {"branch": 3, "at": "q = (1/5, 1/15, 1/15)", "equivalent_wavevectors": 24, "frequency_cm-1": 54, "speed_km_per_s": 4.4, "lifetime_ps": 13, "percent_of_heat": 2.9}, {"branch": 3, "at": "q = (1/5, 1/5, 1/15)", "equivalent_wavevectors": 24, "frequency_cm-1": 71, "speed_km_per_s": 4.0, "lifetime_ps": 12, "percent_of_heat": 2.1}, {"branch": 3, "at": "q = (2/15, 2/15, 0)", "equivalent_wavevectors": 12, "frequency_cm-1": 48, "speed_km_per_s": 4.5, "lifetime_ps": 15, "percent_of_heat": 1.9}, {"branch": 3, "at": "q = (4/15, 2/15, 0)", "equivalent_wavevectors": 24, "frequency_cm-1": 71, "speed_km_per_s": 4.0, "lifetime_ps": 11, "percent_of_heat": 1.8}, {"branch": 2, "at": "q = (1/3, 1/5, 1/15)", "equivalent_wavevectors": 48, "frequency_cm-1": 61, "speed_km_per_s": 2.7, "lifetime_ps": 11, "percent_of_heat": 1.6}, {"branch": 3, "at": "q = (2/15, 0, 0)", "equivalent_wavevectors": 6, "frequency_cm-1": 30, "speed_km_per_s": 4.2, "lifetime_ps": 23, "percent_of_heat": 1.5}, {"branch": 1, "at": "q = (2/15, 0, 0)", "equivalent_wavevectors": 6, "frequency_cm-1": 22, "speed_km_per_s": 3.0, "lifetime_ps": 38, "percent_of_heat": 1.4}], "heat_capacity_weighted_anharmonic_linewidth_percent_of_frequency": 1.4, "cubic_forces_at_classical_thermal_displacements_percent_of_harmonic": 19, "four_phonon_percent_of_heat_carrying_phonons_scattering": 7, "tunnelling_percent_of_conductivity": 3}, "structure": {"cell": {"a": 6.245}, "sites": [["Ta", "4a", 0, 0, 0], ["Mn", "4c", 0.25, 0.25, 0.25], ["Fe", "4d", 0.75, 0.75, 0.75], ["Sn", "4b", 0.5, 0.5, 0.5]], "relaxed_in": "r²SCAN", "starting_structure": "a calculated one from the Open Quantum Materials Database"}, "ground_state": {"method": "r²SCAN", "program": "dft", "energy_above_hull_meV_per_atom": 111, "magnetic_order": "antiferromagnetic"}, "notes_on_the_results": {"notes": ["Its phonons live so long that scattering by electrons, which is left out, may well dominate. So the conductivity may be several times too high, and fall too fast with temperature.", "The forces are those of the antiferromagnetic state that was calculated, at 0 K. Its spins then have less symmetry than the crystal, so the fit averages the force constants over their domains, and misses the harmonic forces by 6.1%. Heat that the spins carry is left out, and so is their scattering of phonons. That scattering would lower the lattice's part, above all where the spins are disordered.", "The conductivity would be 9% higher without four-phonon scattering, and unchanged in the relaxation-time approximation.", "Our own correction for the longest sound waves, which phono3py's mesh samples poorly, gives 6% of the conductivity.", "The grains' walls are taken to scatter every phonon. The conductivity in grains includes 0.16 W/(m K) of tunnelling, which was calculated again with the walls' scattering added to the modes' widths.", "Tunnelling isn't calculated again for the mean values without four-phonon scattering and with one isotope of each element, but is held at 0.17 W/(m K).", "By the fitted force constants, the lowest optical mode at Γ is 151 cm⁻¹, with 54% of its kinetic energy on Ta and 37% on Sn; and the lowest mode of the waves that double the cell, at X, is 101 cm⁻¹, moving the atoms mostly across the wavevector, with 67% of its kinetic energy on Sn, 16% on Fe and 13% on Mn. A mode can be low because its atoms are heavy, so these shares needn't show which atom is held most loosely.", "A separate calculation of its harmonic spectrum, by frozen waves, found no imaginary mode at its own wavevectors.", "The remaining notes are on the crystal's structure and ground state.", "In its magnetic order, a distortion strains the crystal by up to 1.1%, which is averaged out in the structure that is given."]}, "run_times": {"this_property": ["Drawing of randomly displaced supercells: 1 s on 4 vCPUs (AMD EPYC).", "r²SCAN single point, 66 runs (spin-polarised): from 38 s (24 atoms, 48 k-points) to 4.2 min (40 atoms, 80 k-points) on 16 vCPUs (Intel Xeon), summing to 2.0 h.", "phono3py and FourPhonon, phonon Boltzmann transport with three-phonon scattering and randomly sampled four-phonon processes, after a fit of force constants to given forces (4 atoms, 3,375 three-phonon q-points): 91 s on 16 vCPUs (AMD EPYC).", "Together these used 32 vCPU-hours."]}}